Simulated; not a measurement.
{"formula": "C18H14N2O2", "space_group": "P-1", "property": "spin–orbit splittings at the band edges", "method": {"name": "r²SCAN with spin–orbit coupling", "program": "dft", "known_error": "In our tests on 11 semiconductors with no atom heavier than tellurium, r²SCAN's split-off energies were typically 5% under the measured ones (in Carrier and Wei, arXiv:cond-mat/0403409), while its gaps are usually too narrow, and its spin splittings have had only one test against measurement (Sakano et al., arXiv:1205.3005)."}, "notes": ["The bands, and so the gap, were made self-consistent with spin–orbit coupling, with no atom moved.", "The crystal has an inversion, which with time reversal keeps every level twofold, so no band's spins are split.", "Coordinates of k are in the reciprocal axes of the conventional cell.", "The remaining notes are on the crystal's structure and ground state.", "In a crystal of molecules, the gap in r²SCAN+rVV10 was typically 35 to 45% narrower than by G₀W₀ in our tests."], "structure": {"cell": {"a": 5.425, "b": 8.504, "c": 14.934, "alpha": 84.85, "beta": 86.51, "gamma": 74.69}, "sites": [["C", "2i", 0.0318, 0.3809, 0.3884], ["C", "2i", 0.0547, 0.8609, 0.2786], ["C", "2i", 0.0649, 0.1118, 0.3415], ["C", "2i", 0.07, 0.1812, 0.0871], ["C", "2i", 0.109, 0.6808, 0.1632], ["C", "2i", 0.1545, 0.2525, 0.3372], ["C", "2i", 0.1427, 0.9017, 0.6006], ["C", "2i", 0.1701, 0.1808, 0.013], ["C", "2i", 0.1628, 0.0839, 0.7902], ["C", "2i", 0.1795, 0.6296, 0.5559], ["C", "2i", 0.224, 0.713, 0.2381], ["C", "2i", 0.2188, 0.5471, 0.1146], ["C", "2i", 0.2281, 0.0565, 0.5935], ["C", "2i", 0.2639, 0.7711, 0.5504], ["C", "2i", 0.2921, 0.1907, 0.924], ["C", "2i", 0.4552, 0.613, 0.2656], ["C", "2i", 0.4518, 0.4451, 0.1433], ["C", "2i", 0.4299, 0.5227, 0.7828], ["H", "2i", -0.0199, 0.1828, 0.1526], ["H", "2i", 0.0989, 0.4907, 0.3839], ["H", "2i", 0.1288, 0.5211, 0.057], ["H", "2i", 0.2308, 0.1053, 0.5233], ["H", "2i", 0.2745, 0.5292, 0.5158], ["H", "2i", 0.3195, 0.2593, 0.2937], ["H", "2i", 0.2502, 0.6037, 0.7611], ["H", "2i", 0.3291, 0.9955, 0.2474], ["H", "2i", 0.3683, 0.2986, 0.9156], ["H", "2i", 0.4209, 0.0341, 0.6188], ["H", "2i", 0.4248, 0.7813, 0.5055], ["H", "2i", 0.4524, 0.083, 0.9151], ["H", "2i", 0.4606, 0.6626, 0.8923], ["H", "2i", 0.4548, 0.362, 0.6762], ["O", "2i", 0.0557, 0.1876, 0.6383], ["O", "2i", 0.3426, 0.9617, 0.7893], ["N", "2i", 0.1203, 0.1981, 0.8519], ["N", "2i", 0.185, 0.9817, 0.2913]], "relaxed_in": "r²SCAN+rVV10", "starting_structure": "a measured one from the Crystallography Open Database"}, "values": {"r²SCAN_gap_without_the_coupling_eV": 2.66, "r²SCAN_gap_with_the_coupling_eV": 2.66, "valence_top_at": "zone-boundary point k = (0, 0, 0.5)", "conduction_bottom_at": "near k = (0.5, 0.25, −0.08)", "valence_spin_splitting_meV": 0, "valence_spin_splitting_coefficient_α_eV_Å": 0, "conduction_spin_splitting_meV": 0, "conduction_spin_splitting_coefficient_α_eV_Å": 0}, "ground_state": {"method": "r²SCAN+rVV10", "program": "dft", "energy_above_hull_meV_per_atom": 267, "magnetic_order": "none"}, "notes_on_the_results": {"notes": ["Without the coupling, neither edge is a threefold level that lies clear of the other bands, so no split-off energy is given.", "The remaining notes are on the crystal's structure and ground state.", "Its volume ends 6% smaller than in the measured structure from which it began. The calculation leaves out thermal and zero-point expansion."]}, "run_times": {"this_property": ["r²SCAN single point, 2 runs (72 atoms): 16 s (18 k-points) and 17 s (80 k-points) on 16 vCPUs.", "r²SCAN single point with band energies, 2 runs (72 atoms, 18 k-points): 24 s (bands at 45 k-points) and 29 s (bands at 71 k-points) on 16 vCPUs (Intel Xeon).", "r²SCAN+SOC single point with band energies (72 atoms, 18 k-points, with a search for the band edges over many further k-points): 25 s on 16 vCPUs (AMD EPYC).", "Together these used 30 vCPU-minutes."]}}